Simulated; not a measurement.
{"formula": "Ba3ZnTiWO9", "space_group": "P6_3mc", "property": "Raman spectrum", "method": {"name": "harmonic modes at Γ, from force constants, Born charges and Raman tensors by perturbation theory in r²SCAN, with Placzek's formula for a powder's areas at 532 nm and 300 K, off resonance", "program": "The DFT code, with our own scripts for the modes, their symmetries and their areas", "known_error": "In our tests on 40 insulators, half of 110 measured Raman lines were met within 1.4%, and nine in ten within 7%; the line of largest area was the one that is measured strongest in 8 of 10 crystals (whose spectra we took from memory), and no efficiency was set against a measured one."}, "notes": ["Strongest means of largest area. Widths aren't calculated, and a narrow line may stand taller.", "Only a few kinds of bond are examined in naming a mode's motion, so it may also stretch others.", "Polar modes are given at their transverse frequencies, with only the Raman area that is scattered within about 15 cm⁻¹ of those. Their longitudinal and oblique waves scatter at other frequencies, and are left out of the lines, the total and the shares.", "Stability away from Γ wasn't calculated.", "The values leave out spin–orbit coupling.", "The remaining notes are on the crystal's structure and ground state.", "In a wide-gap oxide of Ti, V, Nb, Ta, Mo or W, the gap in r²SCAN is typically 0 to 15% below the measured edge of absorption, by our tests."], "values": {"lines_allowed_by_symmetry": 40, "strongest_line_cm-1": 826, "strongest_line_percent_of_area": 32, "strongest_line_efficiency_1e-9_per_cm_per_sr": 260, "total_efficiency_1e-9_per_cm_per_sr": 820, "lines": [{"frequency_cm-1": 45, "symmetry": "E2", "area_percent_of_strongest": null, "kinetic_energy_and_motion": "Ba 52%, W 29%, O 16%"}, {"frequency_cm-1": 55, "symmetry": "E2", "area_percent_of_strongest": 3, "kinetic_energy_and_motion": "Ba 52%, Zn 18%"}, {"frequency_cm-1": 67, "symmetry": "E1", "area_percent_of_strongest": 7, "kinetic_energy_and_motion": "O 38%, Ba 38%, W 16%"}, {"frequency_cm-1": 87, "symmetry": "A1", "area_percent_of_strongest": 8, "kinetic_energy_and_motion": "Ba 92%"}, {"frequency_cm-1": 96, "symmetry": "A1", "area_percent_of_strongest": 29, "kinetic_energy_and_motion": "Ba 92%"}, {"frequency_cm-1": 106, "symmetry": "E1", "area_percent_of_strongest": 3, "kinetic_energy_and_motion": "Ba 79%, O 16%"}, {"frequency_cm-1": 107, "symmetry": "A1", "area_percent_of_strongest": 2, "kinetic_energy_and_motion": "Ba 57%, W 24%, O 15%"}, {"frequency_cm-1": 108, "symmetry": "E1", "area_percent_of_strongest": 17, "kinetic_energy_and_motion": "Ba 59%, O 40%"}, {"frequency_cm-1": 112, "symmetry": "E2", "area_percent_of_strongest": 27, "kinetic_energy_and_motion": "Ba 95%"}, {"frequency_cm-1": 123, "symmetry": "E2", "area_percent_of_strongest": 3, "kinetic_energy_and_motion": "Ba 58%, W 22%, O 19%"}, {"frequency_cm-1": 124, "symmetry": "E1", "area_percent_of_strongest": "<1", "kinetic_energy_and_motion": "Ba 55%, O 22%, W 17%"}, {"frequency_cm-1": 129, "symmetry": "E2", "area_percent_of_strongest": "<1", "kinetic_energy_and_motion": "Ba 39%, O 28%, Zn 23%"}, {"frequency_cm-1": 147, "symmetry": "E1", "area_percent_of_strongest": 4, "kinetic_energy_and_motion": "Zn 44%, O 18%, Ba 16%"}, {"frequency_cm-1": 157, "symmetry": "E2", "area_percent_of_strongest": 4, "kinetic_energy_and_motion": "O 89%"}, {"frequency_cm-1": 170, "symmetry": "E2", "area_percent_of_strongest": "<1", "kinetic_energy_and_motion": "O 65%, Zn 34%"}, {"frequency_cm-1": 172, "symmetry": "A1", "area_percent_of_strongest": 1, "kinetic_energy_and_motion": "Zn 81%"}, {"frequency_cm-1": 199, "symmetry": "E1", "area_percent_of_strongest": 6, "kinetic_energy_and_motion": "O 38%, Zn 35%, Ti 18%"}, {"frequency_cm-1": 212, "symmetry": "E1", "area_percent_of_strongest": "<1", "kinetic_energy_and_motion": "O 90%"}, {"frequency_cm-1": 227, "symmetry": "E2", "area_percent_of_strongest": "<1", "kinetic_energy_and_motion": "O 38%, Ti 32%, Zn 23%"}, {"frequency_cm-1": 262, "symmetry": "A1", "area_percent_of_strongest": "<1", "kinetic_energy_and_motion": "O 56%, W 39%"}, {"frequency_cm-1": 298, "symmetry": "E2", "area_percent_of_strongest": "<1", "kinetic_energy_and_motion": "O 99%"}, {"frequency_cm-1": 309, "symmetry": "E1", "area_percent_of_strongest": 2, "kinetic_energy_and_motion": "O 95%"}, {"frequency_cm-1": 333, "symmetry": "E2", "area_percent_of_strongest": 2, "kinetic_energy_and_motion": "O 87%"}, {"frequency_cm-1": 343, "symmetry": "A1", "area_percent_of_strongest": 2, "kinetic_energy_and_motion": "O 51%, Ti 45%"}, {"frequency_cm-1": 345, "symmetry": "E1", "area_percent_of_strongest": 16, "kinetic_energy_and_motion": "O 94%"}, {"frequency_cm-1": 358, "symmetry": "E1", "area_percent_of_strongest": 1, "kinetic_energy_and_motion": "O 65%, Ti 19%"}, {"frequency_cm-1": 365, "symmetry": "E2", "area_percent_of_strongest": 7, "kinetic_energy_and_motion": "O 77%, Ti 17%"}, {"frequency_cm-1": 431, "symmetry": "A1", "area_percent_of_strongest": 5, "kinetic_energy_and_motion": "O 64%, Ti 30%"}, {"frequency_cm-1": 438, "symmetry": "E1", "area_percent_of_strongest": 3, "kinetic_energy_and_motion": "O 97%"}, {"frequency_cm-1": 441, "symmetry": "E2", "area_percent_of_strongest": 18, "kinetic_energy_and_motion": "O 98%"}, {"frequency_cm-1": 487, "symmetry": "A1", "area_percent_of_strongest": 12, "kinetic_energy_and_motion": "O 93%; stretches Ti–O"}, {"frequency_cm-1": 513, "symmetry": "E1", "area_percent_of_strongest": 3, "kinetic_energy_and_motion": "O 99%; stretches W–O"}, {"frequency_cm-1": 520, "symmetry": "E2", "area_percent_of_strongest": 4, "kinetic_energy_and_motion": "O 98%; stretches W–O"}, {"frequency_cm-1": 586, "symmetry": "E2", "area_percent_of_strongest": "<1", "kinetic_energy_and_motion": "O 80%, Ti 17%; stretches Ti–O and W–O"}, {"frequency_cm-1": 591, "symmetry": "E1", "area_percent_of_strongest": 11, "kinetic_energy_and_motion": "O 83%, Ti 16%; stretches Ti–O and W–O"}, {"frequency_cm-1": 622, "symmetry": "A1", "area_percent_of_strongest": 5, "kinetic_energy_and_motion": "O 96%; stretches W–O"}, {"frequency_cm-1": 652, "symmetry": "E2", "area_percent_of_strongest": 2, "kinetic_energy_and_motion": "O 90%; stretches W–O and Ti–O"}, {"frequency_cm-1": 652, "symmetry": "E1", "area_percent_of_strongest": 1, "kinetic_energy_and_motion": "O 88%; stretches W–O and Ti–O"}, {"frequency_cm-1": 764, "symmetry": "A1", "area_percent_of_strongest": 1, "kinetic_energy_and_motion": "O 96%; stretches Ti–O"}, {"frequency_cm-1": 826, "symmetry": "A1", "area_percent_of_strongest": 100, "kinetic_energy_and_motion": "O 96%; stretches W–O"}], "optical_modes_by_where_symmetry_allows_them": {"Raman": "15E2", "Raman and infrared": "11A1 + 14E1", "neither Raman nor infrared": "3A2 + 12B1 + 3B2"}, "mean_electronic_permittivity": 4.36}, "structure": {"cell": {"a": 5.81, "c": 14.192}, "sites": [["Ba", "2a", 0, 0, 0], ["Ba", "2b", "1/3", "2/3", 0.1476], ["Ba", "2b", "1/3", "2/3", 0.8382], ["Zn", "2a", 0, 0, 0.2413], ["Ti", "2b", "1/3", "2/3", 0.6022], ["W", "2b", "1/3", "2/3", 0.4017], ["O", "6c", 0.1717, 0.8283, 0.662], ["O", "6c", 0.1741, 0.8259, 0.3329], ["O", "6c", 0.4823, 0.5177, 0.4925]], "relaxed_in": "r²SCAN", "starting_structure": "a calculated one from the Materials Project"}, "ground_state": {"method": "r²SCAN", "program": "dft", "energy_above_hull_meV_per_atom": 9, "magnetic_order": "none"}, "notes_on_the_results": {"notes": ["Its lines under 50 cm⁻¹ aren't counted among the strongest, in the shares or in the efficiencies. They lie close to the laser's own line, and their areas go nearly as the inverse square of an unsure frequency. As calculated, and in percent of the strongest line above 50 cm⁻¹, the area is 7 at 45 cm⁻¹.", "In the vibration at 826 cm⁻¹, with the largest move of an atom taken as 0.1 Å, the first-order changes of length include −0.01 to +0.07 Å for Ti–O (1.84 to 2.16 Å long, and changing most at 1.84), +0.04 to +0.10 Å for W–O (1.88 to 1.98 Å long, and changing most at 1.88), −0.10 to −0.06 Å for Zn–O (2.06 to 2.18 Å long, and changing most at 2.18) and −0.04 to 0.00 Å for Ba–O (2.87 to 3.08 Å long, and changing most at 2.88).", "For the three strongest lines above 50 cm⁻¹, the sites with at least 15% of the kinetic energy are: O2 (63%) and O1 (23%) in the A1 line at 826 cm⁻¹; Ba3 (80%) in the A1 line at 96 cm⁻¹; Ba1 (67%) and Ba2 (20%) in the E2 line at 112 cm⁻¹. An element's sites are numbered in the structure's order."]}, "run_times": {"this_property": ["r²SCAN DFPT Γ-point phonons, permittivity and Born charges with their ground state (30 atoms, 32 k-points, further k-points of its own for the field's response): 94 s on 16 vCPUs (AMD EPYC).", "r²SCAN DFPT Raman tensors and χ⁽²⁾ with their ground state (30 atoms, 18 k-points, 32-point k-mesh for the density and further k-points of its own for the field's response): 6.7 min on 16 vCPUs (Intel Xeon).", "Together these used 2.2 vCPU-hours."]}}